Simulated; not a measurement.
{"formula": "Cs3Fe2S4", "space_group": "Pnma", "property": "Bader charges", "method": {"name": "r²SCAN+rVV10, with Bader's analysis of the density", "program": "our DFT code", "known_error": "In our tests on over 100 crystals, our DFT code's and VASP's mean charges of an element differed by 0.01 e in the median, and by about 0.3 e at most, in perchlorates, where our DFT code's match a calculation with all the electrons."}, "notes": ["A Bader charge is not an oxidation state: in a salt it's usually smaller, and in an alloy it also counts how the atoms share the space.", "Our own script averages the atoms' charges, and gives any maximum of the density on a bond between two like atoms of a non-metal or metalloid to those atoms.", "The remaining notes are on the crystal's structure and ground state.", "Without a U, the gap in r²SCAN+rVV10 of a compound with moments on an open d shell can be several times too narrow.", "r²SCAN+rVV10 can choose the wrong magnetic order, or give one to a crystal that really has none."], "values": {"mean_charges_e": {"Cs": 0.8, "Fe": 1.07, "S": -1.14}, "mean_basin_volumes_Å3": {"Cs": 36.1, "Fe": 12.1, "S": 33.0}}, "structure": {"cell": {"a": 7.499, "b": 10.987, "c": 12.93}, "sites": [["Cs", "4c", 0.0113, 0.25, 0.0561], ["Cs", "8d", 0.1045, 0.0294, 0.7868], ["Fe", "8d", 0.0097, 0.6285, 0.5074], ["S", "4c", 0.0431, 0.25, 0.3498], ["S", "4c", 0.3981, 0.25, 0.8719], ["S", "8d", 0.2299, 0.0133, 0.5363]], "relaxed_in": "r²SCAN+rVV10", "starting_structure": "a calculated one from the Materials Project"}, "ground_state": {"method": "r²SCAN+rVV10", "program": "our DFT code", "energy_above_hull_meV_per_atom": 0, "magnetic_order": "antiferromagnetic"}, "run_times": {"this_property": ["Our DFT code, r²SCAN+rVV10 single point with Bader charges (36 atoms, 54 k-points, spin-polarised): 2.8 min on 16 vCPUs (AMD EPYC)."]}}